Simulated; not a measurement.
{"formula": "PtSb2", "space_group": "Pa-3", "property": "relaxed structure and ground state", "method": {"name": "revPBE+D3", "program": "dft", "in_general": "The crystal is relaxed with density functional theory in a plane-wave PAW code, using revPBE+D3, with spin. That is revPBE, a GGA functional, with the D3(BJ) correction for dispersion forces. DFT starts from a learned potential's guess (PET-MAD or PET-OMat) where that lies near the starting structure, and from the starting structure too where the guess goes far. A few collinear magnetic orders are tried wherever a moment survives, and the relaxation keeps the starting symmetry unless such an order lowers it. All this is at 0 K, for perfectly ordered crystals, without zero-point energy, spin–orbit coupling or a Hubbard U."}, "structure": {"cell": {"a": 6.434}, "sites": [["Pt", "4a", 0, 0, 0], ["Sb", "8c", 0.3746, 0.3746, 0.3746]], "relaxed_in": "revPBE+D3", "starting_structure": "a measured one from the Crystallography Open Database", "before_relaxation": {"space_group": "Pa-3", "cell": {"a": 6.442}, "sites": [["Pt", "4a", 0, 0, 0], ["Sb", "8c", 0.3753, 0.3753, 0.3753]]}}, "values": {"volume_Å3_per_atom": 22.2, "density_g_per_cm3": 10.94, "formation_energy_eV_per_atom": -0.49, "band_gap_eV": 0.0, "magnetic_order": "none"}, "measured": ["Measured at an unlisted temperature: a = 6.442 Å (Zeitschrift für anorganische und allgemeine Chemie, 1994; COD 9012348). The relaxed volume is 0.4% smaller. In the measured cell, the relaxed fractional coordinates put every atom within 0.01 Å of its measured place."], "notes_on_the_results": {"notes": ["Relaxed PtSb₂: space group Pa-3, 12 atoms in the primitive cell, 22.20 Å³ per atom, 10.94 g/cm³", "Neighbours: Pt has 6 Sb at 2.67 Å [octahedron, angles 85 to 95°]. Sb has 3 Pt at 2.67 Å and 1 Sb at 2.80 Å.", "Formation energy: −0.490 eV per atom, from fcc Pt (space group Fm-3m) and rhombohedral Sb (space group R-3m).", "Magnetism: no moments. No lower state came from starting with parallel spins.", "Band gap (revPBE+D3): none, as the valence and conduction bands overlap, by at least 0.09 eV. The density of states at the Fermi level, averaged over about 0.1 eV, is 0.08 per eV per atom."]}, "run_times": {"this_calculation": ["revPBE+D3 single point, 5 runs (12 atoms): from 9 s (32 k-points, spin-polarised) to 17 s (128 k-points, spin-polarised, light settings) on 4 vCPUs (Intel Xeon), summing to 64 s.", "revPBE+D3 relaxation (12 atoms, 128 k-points, 7 steps): 1.7 min on 4 vCPUs (Intel Xeon).", "revPBE+D3 single point with band energies, 3 runs (12 atoms, 250 k-points): from 9 s (bands at 7 k-points) to 29 s (bands at 60 k-points) on 4 vCPUs (Intel Xeon), summing to 53 s.", "revPBE+D3 single point with band energies (12 atoms, 250 k-points, bands at 164 k-points): 24 s on 16 vCPUs (Intel Xeon).", "s-dftd3, D3 dispersion energies at several volumes (12 atoms): 1 s on 4 vCPUs (AMD EPYC).", "Together these used 21 vCPU-minutes."]}}